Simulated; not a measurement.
{"formula": "BaCoRuO6", "space_group": "P312", "property": "infrared spectrum", "method": {"name": "r²SCAN+U (U = 2.3 eV on Co), from the harmonic vibrations at Γ and the Born charges, with those charges from Berry phases, and with the electronic permittivity in HSE06", "program": "dft", "known_error": "In our tests of r²SCAN on 200 measured infrared and Raman lines of 41 crystals, half of the frequencies were within 1.6% and nine in ten within 7%, soft ones worst, but no intensity was compared with a measurement; none of those tests was on a magnet."}, "notes": ["In our tests HSE06's electronic permittivity was 5% below the measured one in MnO, and 7 to 25% below PBEsol+U's in four oxides.", "By symmetry, the optical modes are 3A1, seen in Raman spectra alone; 5A2, seen in infrared spectra alone; and 8E, seen in both Raman and infrared spectra.", "Only a few kinds of bond are examined in naming a mode's motion, so it may also stretch others.", "The lines are at their harmonic, transverse frequencies. Stability away from Γ wasn't calculated. Intensities are areas, averaged over directions and for a mole of the formula as it's written. A relative one has the largest as 100, and is null where symmetry forbids the line. Brackets give the direction of the field that is absorbed. Only the main shares of the kinetic energy are given.", "The remaining notes are on the crystal's structure and ground state.", "r²SCAN+U can choose the wrong magnetic order, or give one to a crystal that really has none."], "caution": "The crystal's structure or ground state is in some doubt; see the notes after the results.", "values": {"infrared_active_lines": 13, "strongest_line_cm-1": 637, "its_intensity_km_per_mol": 3305, "total_intensity_km_per_mol": 6536, "highest_polar_longitudinal_frequency_cm-1": 706, "lines": [{"frequency_cm-1": 90, "symmetry": "E (⊥ c)", "relative_intensity": 4, "raman_active": true, "kinetic_energy": "Ba 65%"}, {"frequency_cm-1": 97, "symmetry": "A2 (∥ c)", "relative_intensity": 5, "raman_active": false, "kinetic_energy": "Ba 54%, O 33%"}, {"frequency_cm-1": 219, "symmetry": "E (⊥ c)", "relative_intensity": 0, "raman_active": true, "kinetic_energy": "O 97%"}, {"frequency_cm-1": 231, "symmetry": "A2 (∥ c)", "relative_intensity": 0, "raman_active": false, "kinetic_energy": "Ru 44%, O 39%"}, {"frequency_cm-1": 258, "symmetry": "A2 (∥ c)", "relative_intensity": 3, "raman_active": false, "kinetic_energy": "O 51%, Co 36%"}, {"frequency_cm-1": 294, "symmetry": "A1", "relative_intensity": null, "raman_active": true, "kinetic_energy": "O 100%"}, {"frequency_cm-1": 326, "symmetry": "E (⊥ c)", "relative_intensity": 5, "raman_active": true, "kinetic_energy": "O 84%, Ru 16%"}, {"frequency_cm-1": 378, "symmetry": "E (⊥ c)", "relative_intensity": 1, "raman_active": true, "kinetic_energy": "Co 47%, Ru 31%, O 22%"}, {"frequency_cm-1": 474, "symmetry": "E (⊥ c)", "relative_intensity": 30, "raman_active": true, "kinetic_energy": "O 78%, Co 21%", "motion": "stretches Co–O"}, {"frequency_cm-1": 537, "symmetry": "E (⊥ c)", "relative_intensity": 13, "raman_active": true, "kinetic_energy": "O 92%", "motion": "stretches Co–O"}, {"frequency_cm-1": 544, "symmetry": "E (⊥ c)", "relative_intensity": 8, "raman_active": true, "kinetic_energy": "O 98%", "motion": "stretches Ru–O"}, {"frequency_cm-1": 556, "symmetry": "A2 (∥ c)", "relative_intensity": 7, "raman_active": false, "kinetic_energy": "O 71%, Co 28%", "motion": "stretches Co–O"}, {"frequency_cm-1": 615, "symmetry": "A1", "relative_intensity": null, "raman_active": true, "kinetic_energy": "O 100%", "motion": "stretches Co–O"}, {"frequency_cm-1": 617, "symmetry": "A2 (∥ c)", "relative_intensity": 21, "raman_active": false, "kinetic_energy": "O 82%", "motion": "stretches Ru–O"}, {"frequency_cm-1": 637, "symmetry": "E (⊥ c)", "relative_intensity": 100, "raman_active": true, "kinetic_energy": "O 91%", "motion": "stretches Ru–O"}, {"frequency_cm-1": 725, "symmetry": "A1", "relative_intensity": null, "raman_active": true, "kinetic_energy": "O 100%", "motion": "stretches Ru–O"}]}, "structure": {"cell": {"a": 5.057, "c": 5.642}, "sites": [["Ba", "1a", 0, 0, 0], ["Co", "1d", "1/3", "2/3", 0.5], ["Ru", "1f", "2/3", "1/3", 0.5], ["O", "6l", 0.0024, 0.3978, 0.6873]], "relaxed_in": "r²SCAN+U (U = 2.3 eV on Co)", "starting_structure": "a calculated one from the Alexandria database"}, "ground_state": {"method": "r²SCAN+U", "program": "dft", "energy_above_hull_meV_per_atom": 45, "magnetic_order": "antiferromagnetic"}, "notes_on_the_results": {"notes": ["The Born charges, as means over directions and each element's atoms, are 3.02 for Ba, 1.67 for Co, 5.60 for Ru and −1.72 for O. A line's dipole needn't follow from the mean Born charges, since their principal values run from 2.50 to 4.06 for Ba, from 0.95 to 2.04 for Co, from 3.72 to 6.54 for Ru and from −3.33 to −0.61 for O.", "The remaining notes are on the crystal's structure and ground state.", "The crystal has moments on Ru, which has no U, and in our tests on such compounds the gap in r²SCAN+U was typically a third of HSE06's.", "The ground state leaves out spin–orbit coupling, which is strong on Ru, and can change or remove the moments, and with them the order and any gap."]}, "run_times": {"this_property": ["r²SCAN+U finite-difference Γ-point phonons with their ground state (18 atoms, 256 k-points, spin-polarised): 8.5 min on 16 vCPUs (AMD EPYC).", "r²SCAN+U single point with Berry-phase polarisation, 10 runs (18 atoms, 256 k-points, spin-polarised): 16 s to 1.7 min each on 16 vCPUs (AMD EPYC), summing to 11 min.", "HSE06 single point (18 atoms, 48 k-points, spin-polarised): 42 s on 16 vCPUs (AMD EPYC).", "HSE06 DFPT permittivity and Born charges with their ground state (18 atoms, 48 k-points, further k-points of its own for the field's response, spin-polarised): 5.8 min on 32 vCPUs (AMD EPYC).", "Together these used 8.5 vCPU-hours."]}}